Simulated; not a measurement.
{"formula": "BaBr2", "space_group": "Pnma", "property": "relaxed structure and ground state", "method": {"name": "PBEsol", "program": "VASP 6.6.1", "in_general": "The crystal is relaxed with density functional theory in VASP, a plane-wave PAW code, using PBEsol, a GGA functional, with spin. DFT starts from a learned potential's guess (PET-MAD or PET-OMat) where that lies near the starting structure, and from the starting structure too where the guess goes far. A few collinear magnetic orders are tried wherever a moment survives, and the relaxation keeps the starting symmetry unless such an order lowers it. All this is at 0 K, for perfectly ordered crystals, without zero-point energy, spin–orbit coupling, a Hubbard U or long-range dispersion forces. VASP gives the energies, forces and stresses, and our own optimiser moves the atoms and the cell, with the stress corrected for the finite cutoff."}, "values": {"volume_Å3_per_atom": 32.76, "density_g_per_cm3": 5.02, "formation_energy_eV_per_atom": -2.251, "band_gap_eV": 4.11, "least_direct_gap_eV": 4.11, "magnetic_order": "none"}, "structure": {"cell": {"a": 8.155, "b": 4.903, "c": 9.832}, "sites": [["Ba", "4c", 0.2476, 0.25, 0.1178], ["Br", "4c", 0.0276, 0.25, 0.8308], ["Br", "4c", 0.1429, 0.25, 0.4298]], "relaxed_in": "PBEsol", "starting_structure": "a measured one from the Crystallography Open Database", "before_relaxation": {"space_group": "Pnma", "cell": {"a": 8.276, "b": 4.956, "c": 9.919}, "sites": [["Ba", "4c", 0.2447, 0.25, 0.1149], ["Br", "4c", 0.0284, 0.25, 0.8401], ["Br", "4c", 0.1422, 0.25, 0.4272]]}}, "measured": ["Measured at an unlisted temperature: a = 8.276 Å, b = 4.956 Å and c = 9.919 Å (Brackett et al., Journal of Physical Chemistry 67, 2132, 1963; COD 1527183). The relaxed volume is 3.4% smaller. In the measured cell, the relaxed fractional coordinates put every atom within 0.10 Å of its measured place."], "notes_on_the_results": {"notes": ["Relaxed BaBr₂: space group Pnma, 12 atoms in the primitive cell, 32.76 Å³ per atom, 5.02 g/cm³", "Neighbours: Ba has 9 Br at 3.18 to 3.71 Å. Br1 has 5 Ba (1 at 3.34, 2 at 3.36 and 2 at 3.71 Å). Br2 has 4 Ba (1 at 3.18, 2 at 3.20 and 1 at 3.26 Å).", "Formation energy: −2.251 eV per atom, from bcc Ba (space group Im-3m) and solid Br₂ (space group Cmce).", "Magnetism: no moments survive from a start with parallel spins.", "Band gap (PBEsol): 4.11 eV, direct, at Γ."]}, "run_times": {"this_calculation": ["VASP, PBEsol single point, 2 runs (12 atoms): 58 s (48 k-points) and 70 s (12 k-points, spin-polarised, light settings) on 16 vCPUs (AMD EPYC).", "The learned potential PET-OMat, finite-difference Hessian to precondition DFT's relaxation (12 atoms): 10 s on 4 vCPUs (AMD EPYC).", "VASP, PBEsol relaxation (12 atoms, 12 k-points, 4 steps): 93 s on 16 vCPUs (AMD EPYC).", "VASP, PBEsol single point with band energies (12 atoms, 45 k-points, bands at 68 k-points): 2.2 min on 16 vCPUs (Intel Xeon).", "Together these used 95 vCPU-minutes."]}}